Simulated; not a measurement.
{"formula": "In2Sn4Bi", "space_group": "Cmmm", "property": "Bader charges", "method": {"name": "r²SCAN, with Bader's analysis of the density", "program": "our DFT code", "known_error": "In our tests on over 100 crystals, our DFT code's and VASP's mean charges of an element differed by 0.01 e in the median, and by about 0.3 e at most, in perchlorates, where our DFT code's match a calculation with all the electrons."}, "notes": ["Sites are numbered by element in the order of the structure's list, and are given only where an element's atoms differ by 0.05 e or more.", "A Bader charge is not an oxidation state: in a salt it's usually smaller, and in an alloy it also counts how the atoms share the space.", "Our own script averages the atoms' charges, and gives any maximum of the density on a bond between two like atoms of a non-metal or metalloid to those atoms.", "Electrons between the atoms, as in an electride, count as an atom's unless the density has a maximum there.", "The values leave out spin–orbit coupling.", "The remaining notes are on the crystal's structure and ground state.", "r²SCAN puts grey tin, the reference for Sn, about 0.1 eV per atom too far below white tin, the metal (against the real difference in Mehl et al., arXiv:2010.07168). So a metal's formation energy can be about 0.1 eV too high for each Sn atom, as our fit to measured intermetallics also finds, with a wide scatter. That changes its energy above the hull only where elemental Sn is a competing phase."], "values": {"mean_charges_e": {"In": 0.09, "Sn": -0.03, "Bi": -0.07}, "charges_of_unlike_sites_e": {"Sn1": 0.07, "Sn2": -0.12}, "mean_basin_volumes_Å3": {"In": 28.5, "Sn": 27.8, "Bi": 31.1}}, "structure": {"cell": {"a": 3.433, "b": 28.98, "c": 4.005}, "sites": [["In", "4i", 0, 0.2054, 0], ["Sn", "4i", 0, 0.0747, 0], ["Sn", "4j", 0, 0.3577, 0.5], ["Bi", "2c", 0.5, 0, 0.5]], "relaxed_in": "r²SCAN", "starting_structure": "a calculated one from the Alexandria database"}, "ground_state": {"method": "r²SCAN", "program": "our DFT code", "energy_above_hull_meV_per_atom": 204, "magnetic_order": "none"}, "run_times": {"this_property": ["Our DFT code, r²SCAN single point with Bader charges (7 atoms, 585 k-points): 29 s on 4 vCPUs (Intel Xeon)."]}}